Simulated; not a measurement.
{"formula": "Sr2LaInSe4", "space_group": "P2/m", "property": "orbital make-up of the electronic states", "method": {"name": "r²SCAN+rVV10, with Löwdin's projections of the states", "program": "our DFT code", "known_error": "In our tests on 61 crystals, our DFT code and VASP agreed within 0.05 eV on a centre and 1 point on a share nine times in ten, but another choice of orbitals often changes a share by 10 to 60% of itself, and typically moves a centre by 0.1 eV, or by 0.3 for an early metal's d and 0.7 for a metal's p."}, "notes": ["Our DFT code projects the states on free atoms' orbitals, made orthogonal by Löwdin's method, and our own script averages over energy, so counts and shares are approximate.", "A shell's centre is the mean energy of the middle 80% of its filled states, over all its element's atoms, and its marks are the means around their 10% and 90% points. Its count includes its share of the bonds, so a formally empty shell has one too.", "Energies are from the valence-band top, and states are counted down to −12 eV, or −17 for La 5d, In 5s, In 5p and Se 4p. A shell may have gaps between its marks, so its centre is a mean and needn't be a level. Weight in a distant band can pull a mark far out, and the centre too.", "The shares of the highest filled and the lowest empty state are means over any states that are degenerate with them. Those within 0.3 eV can differ, since a flatter band nearby can outweigh that state.", "The rest of the states lies in shells that aren't named, such as most elements' outer s, or in no orbital, as between the atoms. Most metals' empty p shells aren't projected on, so their neighbours' counts and shares take in part of that weight.", "The empty d shell of Sr is projected on for the shares, and not for the counts.", "The d shells of Sr and La are wide enough to take in part of the neighbours' states, so their weight in the filled states can be too high.", "The f shell of La is empty in the free atom, so its count is mixed in from other states, and its weight in the filled states depends much on the projection.", "These states are calculated without spin–orbit coupling, which would split In 5p and Se 4p."], "caution": "The crystal's structure or ground state is in some doubt; see the notes after the results.", "values": {"filled_shells": {"La 5d": {"electrons_per_atom": 1.7, "centre_eV": null, "lower_mark_eV": null, "upper_mark_eV": -1.7}, "La 4f": {"electrons_per_atom": 0.2, "centre_eV": -2.67, "lower_mark_eV": -3.6, "upper_mark_eV": -1.5}, "In 5s": {"electrons_per_atom": 1.9, "centre_eV": -3.18, "lower_mark_eV": -5.5, "upper_mark_eV": -0.5}, "In 5p": {"electrons_per_atom": 1.1, "centre_eV": null, "lower_mark_eV": null, "upper_mark_eV": -2.7}, "Se 4p": {"electrons_per_atom": 5.0, "centre_eV": -3.12, "lower_mark_eV": -4.3, "upper_mark_eV": -2.0}}, "shares_within_0.3_eV_of_the_valence_band_top_percent": {"Se 4p": 46, "In 5s": 40, "Sr 4d": 6, "La 5d": 2, "La 4f": 1, "In 5p": 1, "the rest": 5}, "shares_within_0.3_eV_of_the_conduction_band_bottom_percent": {"La 5d": 58, "Sr 4d": 33, "Se 4p": 3, "La 4f": 2, "the rest": 3}, "shares_of_the_highest_filled_state_percent": {"Se 4p": 50, "In 5s": 42, "Sr 4d": 2, "La 4f": 2, "the rest": 4}, "shares_of_the_lowest_empty_state_percent": {"La 5d": 58, "Sr 4d": 38, "Se 4p": 2, "the rest": 3}}, "structure": {"cell": {"a": 7.468, "b": 4.416, "c": 7.806, "beta": 108.85}, "sites": [["Sr", "1a", 0, 0, 0], ["Sr", "1f", 0, 0.5, 0.5], ["La", "1e", 0.5, 0.5, 0], ["In", "1g", 0.5, 0, 0.5], ["Se", "2m", 0.2561, 0, 0.7621], ["Se", "2n", 0.2491, 0.5, 0.232]], "relaxed_in": "r²SCAN+rVV10", "starting_structure": "a calculated one from the Alexandria database"}, "ground_state": {"method": "r²SCAN+rVV10", "program": "our DFT code", "energy_above_hull_meV_per_atom": 109, "magnetic_order": "none"}, "notes_on_the_results": {"notes": ["Part of La 5d lies far down, among the s bands, which pull its lower mark down to −11.5 eV, and can pull its centre too, which comes out at −4.12 eV, so neither is given as a value.", "Part of In 5p lies far down, among the s bands, which pull its lower mark down to −13.0 eV, and can pull its centre too, which comes out at −4.74 eV, so neither is given as a value.", "The remaining notes are on the crystal's structure and ground state.", "In r²SCAN+rVV10, a gap as narrow as this crystal's is often half the real one, or less."]}, "run_times": {"this_property": ["Our DFT code, r²SCAN+rVV10 single point with density of states, 2 runs (8 atoms, 112 k-points, 832-point k-mesh for the density of states): 26 to 34 s each on 16 vCPUs (AMD EPYC).", "Of these, the runs added for the analysis of the shells (methods run: r²SCAN+rVV10) used 6.9 vCPU-minutes.", "Of these, the runs added for the analysis of the band edges (methods run: r²SCAN+rVV10) used 9.1 vCPU-minutes.", "A calculation may also rest on runs that weren't added for it."]}}